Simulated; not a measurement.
{"material": "amorphous Sb₃₀Si₁₅Se₅₅", "nominal_atomic_percent": {"Sb": 30.0, "Se": 55.0, "Si": 15.0}, "how_its_cells_were_made": "A learned potential (a NEP) cooled 6 melts of about 100 atoms (starting temperature 1200 K) at 0.7 K/ps, under 0.3 GPa, and another, PET-MAD, annealed them. VASP, in r²SCAN+rVV10 without spin, then relaxed each glass's atoms and volume at 0 K. The melts were cooled under a load, which was chosen to bring six trial glasses near their measured densities. So fast a quench leaves more disorder than a real glass has, and the composition may really crystallise or unmix.", "cell": "Number 4 of 6. One cell's values scatter about the glass's.", "atoms_in_the_cell": {"Sb": 30, "Se": 55, "Si": 15}, "structure": {"method": "A learned potential's quench, last relaxed in r²SCAN+rVV10 by our DFT code.", "cubic_cell_side_angstrom": 14.491, "positions_angstrom": {"Sb": [[4.35, 1.05, 0.56], [1.38, 1.95, 10.62], [13.69, 2.93, 1.08], [10.82, 11.99, 0.44], [7.95, 5.76, 8.71], [2.71, 1.67, 6.61], [13.94, 10.66, 8.16], [13.73, 2.58, 8.66], [10.25, 0.59, 7.76], [0.02, 3.96, 4.51], [0.28, 0.32, 7.24], [10.07, 2.29, 10.11], [13.55, 0.17, 4.65], [6.0, 4.63, 2.88], [9.71, 5.9, 0.57], [1.23, 4.1, 7.16], [1.13, 12.82, 9.08], [4.35, 3.97, 0.59], [11.05, 12.45, 8.97], [7.82, 13.88, 8.72], [5.56, 11.8, 5.42], [7.41, 2.96, 9.14], [6.31, 13.04, 12.31], [11.97, 2.64, 4.91], [5.64, 13.11, 2.89], [2.41, 14.11, 12.3], [5.49, 9.6, 13.78], [1.72, 10.19, 6.38], [9.82, 1.27, 13.98], [8.42, 11.25, 4.99]], "Se": [[13.24, 2.13, 13.06], [8.48, 2.55, 6.14], [0.53, 11.5, 4.32], [4.69, 0.93, 12.36], [4.05, 8.98, 11.7], [7.55, 6.01, 6.17], [1.82, 0.56, 0.1], [1.56, 11.28, 0.91], [0.68, 7.49, 11.65], [13.55, 5.37, 0.05], [0.11, 11.07, 11.99], [13.36, 8.86, 0.27], [4.51, 4.07, 5.03], [2.39, 8.71, 8.93], [10.84, 11.46, 12.36], [10.53, 5.05, 8.21], [6.28, 4.06, 11.42], [6.14, 9.21, 8.51], [4.94, 12.38, 10.16], [13.14, 14.0, 10.63], [1.17, 7.97, 3.07], [11.51, 9.68, 3.34], [9.29, 13.68, 4.76], [12.87, 13.54, 14.39], [13.7, 7.09, 8.14], [4.25, 7.77, 5.76], [4.75, 5.69, 8.53], [11.84, 8.47, 11.27], [3.5, 1.81, 9.15], [12.32, 12.09, 6.71], [4.21, 10.31, 3.34], [6.36, 1.15, 3.45], [3.0, 12.28, 7.26], [9.88, 4.69, 12.71], [8.85, 7.41, 3.54], [2.61, 7.78, 14.43], [12.2, 6.36, 5.03], [9.85, 8.47, 0.02], [12.7, 4.81, 10.84], [11.38, 2.7, 2.33], [4.6, 12.08, 14.02], [2.21, 4.51, 1.96], [6.09, 14.27, 6.78], [1.74, 4.14, 11.99], [3.15, 13.79, 3.24], [9.24, 0.36, 11.64], [7.14, 5.96, 0.04], [8.61, 11.52, 8.06], [8.84, 13.65, 0.6], [1.09, 1.68, 3.81], [7.34, 10.29, 11.95], [10.35, 8.63, 6.92], [7.53, 2.41, 0.12], [4.97, 7.03, 2.58], [8.05, 10.78, 2.2]], "Si": [[5.54, 10.18, 10.48], [13.7, 9.04, 12.5], [2.4, 11.63, 3.04], [10.71, 8.06, 4.72], [2.78, 6.72, 1.98], [1.05, 9.06, 1.05], [9.56, 9.13, 2.19], [7.59, 0.7, 5.28], [12.84, 12.56, 12.32], [5.28, 5.8, 6.28], [7.69, 4.2, 13.15], [11.62, 6.74, 7.23], [4.24, 7.95, 8.05], [14.0, 4.23, 12.62], [13.34, 6.96, 10.42]]}}, "density": {"method": "The volume that VASP's r²SCAN+rVV10 gave after the learned potential's quench.", "known_error": "It was about 4% under the measured density in 32 chalcogenide glasses and films.", "g_per_cm3": 4.59}, "thermal_conductivity": {"method": "Calculated by the harmonic theory of Allen and Feldman, in r²SCAN+rVV10 without spin, by our plane-wave PAW DFT code. That relaxed the cell's atoms again at its volume, to 0.003 eV/Å, and found its force constants by perturbation theory, at 300 eV and Γ. They were interpolated to 4×4×4 wavevectors, with the long-ranged forces of the Born charges. A mode's diffusivity sums its couplings to the others by the heat flux, and we gave that sum's delta function a Gaussian's standard deviation of 0.41 meV, which is four spacings of the lower half of the modes. The modes have Bose–Einstein statistics, and the structure is frozen at every temperature. Anharmonicity, the long free paths of sound waves, any electrons' heat and a film's interfaces are left out.", "known_error": "It usually reads low, and it failed its check on changes. For about 35 chalcogenide glasses and films at room temperature, it gave a median of about 0.75 of the measured value, and 0.6 to 1.15 for eight in ten. Most bulk selenides read about 0.7, as did Ge₂Sb₂Te₅, the best-measured film, while one laboratory's films and two Te-rich glasses mostly read high. It followed the changes among bulk Ge–Ga–Se glasses, but among like tellurides it did worse than assuming none. Other temperatures are unchecked, and many such glasses soften or crystallise below 600 K.", "cautions": ["Some of these results are doubtful; see the notes after them."], "at_300_k_w_per_m_k": 0.145, "along_x_y_and_z_at_300_k_w_per_m_k": [0.114, 0.152, 0.169], "by_temperature_w_per_m_k": {"100 K": 0.131, "150 K": 0.139, "200 K": 0.142, "250 K": 0.144, "300 K": 0.145, "400 K": 0.146, "500 K": 0.147, "600 K": 0.147}, "notes_on_the_results": {"cautions": ["In this cell, some interpolated modes away from Γ are imaginary, and are left out."]}}, "dielectric_response": {"method": "Perturbation theory in r²SCAN+rVV10 by our DFT code, on one shifted k-point, with the ions' part from the harmonic modes at Γ. One soft mode can dominate that part in a cell.", "known_error": "These weren't checked against measurements, and defect levels in a quenched cell's gap can inflate them. In 99 chalcogenide cells the electronic constant was a median 6% above that of a method in VASP, and the static one 9%. In this cell, the program warned that the k-points may be too few for this response.", "electronic_dielectric_constant": 8.74, "static_dielectric_constant": 22.5, "mean_born_charges_e": {"Sb": 1.74, "Se": -1.63, "Si": 2.49}}, "run_times": ["r²SCAN+rVV10 relaxation, perturbation theory with a field and Allen–Feldman sums in our DFT code (100 atoms): 1,039 s on 16 vCPUs (AMD EPYC)."]}